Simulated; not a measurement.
{"formula": "K3Ga2As2", "space_group": "Immm", "property": "electric field gradients and quadrupole couplings", "method": {"name": "r²SCAN+rVV10", "program": "dft", "known_error": "In our tests on 74 crystals, 83 quadrupole couplings of various elements lay typically 10% from the measured ones, and within 25% four times in five, though small ones can be far off."}, "notes": ["The gradients are for atoms at rest. Vzz is the tensor's principal value of largest size. A coupling is the size of eQVzz/h, for the isotope's tabulated quadrupole moment Q (Stone, IAEA, INDC(NDS)-0833, 2021). A site's number counts its element's sites in the structure's order."], "caution": "Some of these results are doubtful; see the notes after them.", "values": {"sites": {"K1": {"Vzz_1e21_V_per_m2": 1.25, "asymmetry": 0.27, "isotope": "39K", "quadrupole_coupling_size_MHz": 1.82, "highest_NQR_line_MHz": 0.922}, "K2": {"Vzz_1e21_V_per_m2": -0.61, "asymmetry": 0.71, "isotope": "39K", "quadrupole_coupling_size_MHz": 0.894, "highest_NQR_line_MHz": 0.483}, "Ga": {"Vzz_1e21_V_per_m2": 7.86, "asymmetry": 0.58, "isotope": "69Ga", "quadrupole_coupling_size_MHz": 32.5, "highest_NQR_line_MHz": 17.1}, "As": {"Vzz_1e21_V_per_m2": 8.99, "asymmetry": 0.3, "Vzz_axis": "along a", "isotope": "75As", "quadrupole_coupling_size_MHz": 67.6, "highest_NQR_line_MHz": 34.3}}}, "structure": {"cell": {"a": 4.029, "b": 5.257, "c": 19.169}, "sites": [["K", "2a", 0, 0, 0], ["K", "4j", 0.5, 0, 0.186], ["Ga", "4i", 0, 0, 0.4375], ["As", "4j", 0.5, 0, 0.3655]], "relaxed_in": "r²SCAN+rVV10", "starting_structure": "a calculated one from the Alexandria database"}, "ground_state": {"method": "r²SCAN+rVV10", "program": "dft", "energy_above_hull_meV_per_atom": 0, "magnetic_order": "none"}, "notes_on_the_results": {"notes": ["By Löwdin's projections, As's p orbital along the axis of Vzz holds 1.15 electrons, and the two across it 1.47 each on average. These counts move charge from anions to cations, so they compare only between sites with like neighbours, and to about 0.03 electron. In our tests such counts followed large changes of a gradient, but not always those of about 10%.", "At K1, K2 and Ga, a coarser mesh of k-points may change the gradient by up to a quarter, or by 0.04 × 10²¹ V/m² where it is small."]}, "run_times": {"this_property": ["r²SCAN+rVV10 single point with electric field gradients, 2 runs (7 atoms): 7 s (960 k-points) and 19 s (2,160 k-points) on 16 vCPUs.", "r²SCAN+rVV10 single point (7 atoms, 480 k-points): 37 s on 4 vCPUs (Intel Xeon).", "Together these used 9.4 vCPU-minutes."]}}